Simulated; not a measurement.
{"formula": "Y2SiS5", "space_group": "P2_1/c", "property": "spin–orbit splittings at the band edges", "method": {"name": "r²SCAN with spin–orbit coupling", "program": "dft", "known_error": "In our tests on 11 semiconductors with no atom heavier than tellurium, r²SCAN's split-off energies were typically 5% under the measured ones (in Carrier and Wei, arXiv:cond-mat/0403409), while its gaps are usually too narrow, and its spin splittings have had only one test against measurement (Sakano et al., arXiv:1205.3005)."}, "notes": ["The bands, and so the gap, were made self-consistent with spin–orbit coupling, with no atom moved.", "The crystal has an inversion, which with time reversal keeps every level twofold, so no band's spins are split.", "Coordinates of k are in the reciprocal axes of the conventional cell.", "The remaining notes are on the crystal's structure and ground state.", "The gap in r²SCAN is typically 20 to 30% too narrow, by our tests."], "structure": {"cell": {"a": 7.377, "b": 12.224, "c": 7.635, "beta": 101.42}, "sites": [["Y", "4e", 0.1607, 0.1663, 0.1316], ["Y", "4e", 0.238, 0.5922, 0.042], ["Si", "4e", 0.3346, 0.6158, 0.594], ["S", "4e", 0.1317, 0.7061, 0.6985], ["S", "4e", 0.1342, 0.1204, 0.499], ["S", "4e", 0.1686, 0.5288, 0.3805], ["S", "4e", 0.4197, 0.008, 0.2831], ["S", "4e", 0.4652, 0.2292, 0.9498]], "relaxed_in": "r²SCAN", "starting_structure": "a guess, made by putting other elements into another crystal's structure, and relaxing or resizing it with learned potentials"}, "values": {"r²SCAN_gap_without_the_coupling_eV": 2.77, "r²SCAN_gap_with_the_coupling_eV": 2.76, "valence_top_at": "Γ", "conduction_bottom_at": "zone-boundary point k = (0.5, 0, 0)", "valence_spin_splitting_meV": 0, "valence_spin_splitting_coefficient_α_eV_Å": 0, "conduction_spin_splitting_meV": 0, "conduction_spin_splitting_coefficient_α_eV_Å": 0}, "ground_state": {"method": "r²SCAN", "program": "dft", "energy_above_hull_meV_per_atom": 34, "magnetic_order": "none"}, "notes_on_the_results": {"notes": ["Without the coupling, the conduction edge at the zone-boundary point k = (0.5, 0, 0) has three levels within 183 meV. With it, the second pair of levels there lies 161 meV higher than the first, and the third 182 meV higher. The closest fit to one threefold level has a split-off energy of under 1 meV. That doesn't count as a value, since unrelated levels can fit so small an energy by chance.", "Without the coupling, the valence edge isn't a threefold level that lies clear of the other bands, so it gets no split-off energy."]}, "run_times": {"this_property": ["r²SCAN+SOC single point with band energies (32 atoms, 20 k-points, with a search for the band edges over many further k-points): 37 s on 16 vCPUs (AMD EPYC)."]}}